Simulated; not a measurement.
{"formula": "LaY2MgO", "space_group": "P4/mmm", "property": "plasma frequency and Fermi velocity", "method": {"name": "r²SCAN", "program": "The DFT code and BoltzTraP2 26.3.1", "known_error": "In our tests on 28 metals, its plasma frequencies missed the measured ones by 13% in the median and were mostly too high, most of all in the magnets Fe and FeSn, at 1.7 and 2.6 times the measured."}, "notes": ["BoltzTraP2 interpolated the bands from 168 irreducible k-points. The sums over the Fermi surface are at 300 K, without spin–orbit coupling. The plasma frequency is Drude's, unscreened. All electrons are taken to have one mean free path λ, which isn't calculated. Correlations that make electrons heavier are left out."], "values": {"plasma_frequency_eV": 3.48, "rms_fermi_velocity_1e5_m_per_s": 4.03, "resistivity_times_mean_free_path_1e-16_ohm_m2": 16.8, "lowest_plasma_frequency_eV": 3.46, "highest_plasma_frequency_eV": 3.48, "resistivity_times_mean_free_path_along_best_axis_1e-16_ohm_m2": 16.6, "resistivity_times_mean_free_path_along_worst_axis_1e-16_ohm_m2": 17.0}, "structure": {"cell": {"a": 4.846, "c": 5.123}, "sites": [["La", "1a", 0, 0, 0], ["Y", "2e", 0, 0.5, 0.5], ["Mg", "1c", 0.5, 0.5, 0], ["O", "1b", 0, 0, 0.5]], "relaxed_in": "r²SCAN", "starting_structure": "a calculated one from the Alexandria database"}, "ground_state": {"method": "r²SCAN", "program": "dft", "energy_above_hull_meV_per_atom": 61, "magnetic_order": "none"}, "notes_on_the_results": {"notes": ["The plasma frequency is 3.48 eV in the ab plane and 3.46 along c, with a root mean square of 3.48. On their own k-mesh, these sums have 0.69 states per eV and atom at the Fermi level.", "The resistivity times λ is 17.0 × 10⁻¹⁶ Ω m² in the ab plane and 16.6 along c, with a harmonic mean of 16.8."]}, "run_times": {"this_property": ["r²SCAN single point with band energies, 3 runs (5 atoms, 360 k-points): from 9 s (bands at 70 k-points) to 13 s (bands at 320 k-points) on 4 vCPUs (AMD EPYC), summing to 34 s.", "BoltzTraP2, band interpolation and Boltzmann transport, 2 runs (5 atoms, 5 bands): 3 s (70 irreducible k-points) and 3 s (168 irreducible k-points) on 4 vCPUs (Intel Xeon).", "Together these used 2.7 vCPU-minutes."]}}